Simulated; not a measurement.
{"formula": "C13H10N4O", "space_group": "P-1", "property": "orbital make-up of the electronic states", "method": {"name": "r²SCAN+rVV10, with Löwdin's projections of the states", "program": "our DFT code", "known_error": "In our tests on 61 crystals, our DFT code and VASP agreed within 0.05 eV on a centre and 1 point on a share nine times in ten, but another choice of orbitals often changes a share by 10 to 60% of itself, and typically moves a centre by 0.1 eV, or by 0.3 for an early metal's d and 0.7 for a metal's p."}, "notes": ["Our DFT code projects the states on free atoms' orbitals, made orthogonal by Löwdin's method, and our own script averages over energy, so counts and shares are approximate.", "A shell's centre is the mean energy of the middle 80% of its filled states, over all its element's atoms, and its marks are the means around their 10% and 90% points. Its count includes its share of the bonds, so a formally empty shell has one too.", "Energies are from the valence-band top, and states are counted down to −12 eV. A shell may have gaps between its marks, so its centre is a mean and needn't be a level. Weight in a distant band can pull a mark far out, and the centre too.", "The shares of the highest filled and the lowest empty state are means over any states that are degenerate with them. Those within 0.3 eV can differ, since a flatter band nearby can outweigh that state.", "The rest of the states lies in shells that aren't named, such as most elements' outer s, or in no orbital, as between the atoms.", "The remaining notes are on the crystal's structure and ground state.", "In a crystal of molecules, the gap in r²SCAN+rVV10 was typically 35 to 45% narrower than by G₀W₀ in our tests."], "caution": "Some of these results are doubtful; see the notes after them.", "values": {"filled_shells": {"C 2p": {"electrons_per_atom": 2.6, "centre_eV": -5.26, "lower_mark_eV": -9.3, "upper_mark_eV": -1.7}, "H 1s": {"electrons_per_atom": 0.7, "centre_eV": -5.78, "lower_mark_eV": -10.3, "upper_mark_eV": -3.3}, "O 2p": {"electrons_per_atom": 4.6, "centre_eV": -3.18, "lower_mark_eV": -6.5, "upper_mark_eV": -0.9}, "N 2p": {"electrons_per_atom": 3.1, "centre_eV": -4.54, "lower_mark_eV": -8.9, "upper_mark_eV": -1.1}}, "shares_within_0.3_eV_of_the_valence_band_top_percent": {"C 2p": 70, "N 2p": 19, "O 2p": 10, "the rest": 1}, "shares_within_0.3_eV_of_the_conduction_band_bottom_percent": {"C 2p": 76, "N 2p": 17, "O 2p": 3, "the rest": 4}, "shares_of_the_highest_filled_state_percent": {"C 2p": 70, "N 2p": 18, "O 2p": 11, "the rest": 1}, "shares_of_the_lowest_empty_state_percent": {"C 2p": 76, "N 2p": 17, "O 2p": 2, "the rest": 4}}, "structure": {"cell": {"a": 4.747, "b": 8.028, "c": 14.185, "alpha": 78.48, "beta": 85.68, "gamma": 77.82}, "sites": [["C", "2i", 0.0121, 0.5011, 0.2993], ["C", "2i", 0.024, 0.5987, 0.2046], ["C", "2i", 0.1519, 0.1582, 0.9242], ["C", "2i", 0.2123, 0.449, 0.6373], ["C", "2i", 0.2307, 0.8432, 0.7447], ["C", "2i", 0.2504, 0.2401, 1.0003], ["C", "2i", 0.2593, 0.3663, 0.3032], ["C", "2i", 0.3422, 0.7497, 0.3905], ["C", "2i", 0.3594, 0.706, 0.8119], ["C", "2i", 0.358, 0.8766, 0.652], ["C", "2i", 0.3863, 0.2266, 0.372], ["C", "2i", 0.4239, 0.2094, 0.7695], ["C", "2i", 0.4245, 0.3064, 0.6708], ["H", "2i", 0.0298, 0.9247, 0.7635], ["H", "2i", 0.0744, 0.8515, 0.0649], ["H", "2i", 0.1149, 0.3671, 0.003], ["H", "2i", 0.2232, 0.52, 0.5641], ["H", "2i", 0.2428, 0.1562, 0.0709], ["H", "2i", 0.2821, 0.0294, 0.9233], ["H", "2i", 0.2511, 0.9837, 0.5993], ["H", "2i", 0.2805, 0.2026, 0.4424], ["H", "2i", 0.278, 0.6689, 0.8847], ["H", "2i", 0.4709, 0.2591, 0.9836], ["O", "2i", 0.3796, 0.91, 0.1979], ["N", "2i", 0.1537, 0.7919, 0.4431], ["N", "2i", 0.1806, 0.2586, 0.827], ["N", "2i", 0.2499, 0.5374, 0.1511], ["N", "2i", 0.3918, 0.3956, 0.2128]], "relaxed_in": "r²SCAN+rVV10", "starting_structure": "a measured one from the Crystallography Open Database"}, "ground_state": {"method": "r²SCAN+rVV10", "program": "our DFT code", "energy_above_hull_meV_per_atom": 234, "magnetic_order": "none"}, "notes_on_the_results": {"notes": ["What a shell has below the lowest energy that is counted, as in the 2s bands of N, O and F, is left out, so its count can be short. That limit may run through a band here, so the marks and centres of H 1s may depend on it.", "The remaining notes are on the crystal's structure and ground state.", "Its volume ends 7% smaller than in the measured structure from which it began. The calculation leaves out thermal and zero-point expansion."]}, "run_times": {"this_property": ["Our DFT code, r²SCAN+rVV10 single point with density of states (56 atoms, 72 k-points, 384-point k-mesh for the density of states): 2.2 min on 16 vCPUs (AMD EPYC)."]}}